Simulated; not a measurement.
{"formula": "CuCrHfS4", "space_group": "Cm", "property": "phonon spectrum", "method": {"name": "harmonic phonons by finite displacements in r²SCAN", "program": "The DFT code for the forces and phonopy 4.13 for the interpolation, with our own scripts for the force constants and sums", "known_error": "In our tests of r²SCAN on magnetic insulators, mostly with a U, the highest optical frequency at Γ, without any longitudinal shift, was typically 1% from the measured one and at worst 35% (17 crystals), and the entropy, which lacks the spins' part, up to 22% too low (4)."}, "notes": ["The force constants are from frozen waves at 6 distinct wavevectors, on a superlattice that is at least 7 Å across.", "The LO–TO splitting is from Born charges and ε∞ found by perturbation theory with PBEsol+U, on the crystal as relaxed in PBEsol+U, with a U of 2.8 eV on Cr, so the longitudinal modes and the highest frequency are less sure than the rest.", "The optical frequencies at Γ are without the shift of the longitudinal modes.", "On a superlattice under 10 Å across the displacements may be off by 5% or more, since it has few of the long waves on which they rest.", "The sums over the modes are given whether or not the crystal survives to each temperature, and leave out anharmonicity, thermal expansion and the spins' part.", "An instability between the calculated wavevectors could be missed, as could a weak one to a uniform strain.", "The Debye temperature is that of a Debye spectrum with the same mean frequency, and can lie far from the usual one, which rests on the sound waves.", "The dispersion's lines are in the reciprocal axes of the conventional cell, and run from Γ up to the wave that doubles the primitive cell. A point with * is interpolated, which is least sure for the lowest branches, and can make a real mode imaginary. At ζ = 0 the longitudinal modes have their shift for that direction. On a superlattice under 10 Å across, a low mode with * can be off by half or more, as one was in our test of HfVGe.", "Wavevectors q are in the reciprocal axes of the conventional cell.", "The values leave out spin–orbit coupling.", "The remaining notes are on the crystal's structure and ground state.", "r²SCAN can choose the wrong magnetic order, or give one to a crystal that really has none."], "caution": "The crystal's structure or ground state is in some doubt; see the notes after the results.", "values": {"has_imaginary_modes": false, "highest_frequency_cm-1": 397, "optical_frequencies_at_gamma_cm-1": [66, 95, 101, 108, 117, 194, 202, 226, 241, 265, 269, 273, 280, 296, 304, 328, 371, 391], "highest_longitudinal_frequency_at_gamma_cm-1": 392, "frequencies_at_zone_boundary_cm-1": {"q = (1, 0, 0)": [32, 32, 69, 69, 98, 101, 119, 147, 166, 202, 227, 240, 265, 269, 273, 282, 285, 308, 328, 374, 397], "q = (1, 0, 1/2)": [39, 50, 70, 92, 101, 112, 136, 141, 176, 193, 236, 242, 255, 268, 273, 284, 284, 325, 344, 359, 392], "q = (0, 0, 1/2)": [48, 50, 63, 77, 98, 111, 113, 141, 191, 193, 240, 240, 260, 265, 283, 284, 285, 328, 349, 365, 388], "q = (1/2, 1/2, 0)": [58, 70, 87, 103, 137, 149, 153, 182, 195, 224, 230, 263, 277, 282, 288, 296, 312, 324, 336, 343, 378], "q = (1/2, 1/2, 1/2)": [62, 65, 82, 100, 130, 138, 142, 178, 189, 225, 230, 264, 268, 281, 294, 298, 308, 317, 339, 351, 382]}, "dispersion_cm-1": {"(ζ, 0, 0)": {"ζ = 0": [0, 0, 0, 66, 95, 101, 108, 120, 195, 202, 226, 241, 265, 270, 275, 280, 297, 304, 331, 373, 392], "ζ = 1/4*": [12, 12, 31, 66, 95, 101, 110, 120, 193, 202, 226, 241, 265, 270, 274, 281, 295, 305, 330, 373, 392], "ζ = 1/2*": [22, 23, 55, 67, 96, 101, 114, 124, 186, 202, 227, 241, 265, 270, 273, 281, 290, 307, 329, 373, 394], "ζ = 3/4*": [29, 29, 66, 69, 97, 101, 118, 136, 175, 202, 227, 240, 265, 270, 273, 282, 287, 308, 328, 374, 396], "ζ = 1": [32, 32, 69, 69, 98, 101, 119, 147, 166, 202, 227, 240, 265, 269, 273, 282, 285, 308, 328, 374, 397]}, "(0, ζ, 0)": {"ζ = 0": [0, 0, 0, 71, 95, 108, 112, 117, 194, 226, 232, 251, 269, 269, 273, 296, 304, 307, 328, 371, 391], "ζ = 1/4*": [49, 55, 83, 96, 114, 120, 133, 163, 190, 217, 245, 257, 273, 279, 281, 290, 311, 317, 323, 356, 384], "ζ = 1/2*": [58, 71, 87, 102, 138, 148, 153, 181, 195, 224, 231, 263, 276, 282, 288, 296, 312, 324, 336, 343, 378], "ζ = 3/4*": [57, 64, 90, 95, 117, 133, 144, 154, 183, 218, 245, 260, 268, 274, 284, 288, 300, 314, 321, 358, 386], "ζ = 1": [32, 32, 69, 69, 98, 101, 119, 147, 166, 202, 227, 240, 265, 269, 273, 282, 285, 308, 328, 374, 397]}, "(0, 0, ζ)": {"ζ = 0": [0, 0, 0, 66, 95, 101, 109, 149, 195, 202, 226, 241, 265, 273, 280, 291, 296, 325, 331, 372, 391], "ζ = 1/8*": [14, 20, 34, 66, 95, 102, 108, 149, 195, 201, 227, 241, 265, 270, 281, 289, 296, 325, 333, 371, 391], "ζ = 1/4*": [28, 36, 64, 65, 95, 105, 105, 148, 193, 198, 231, 241, 265, 266, 282, 286, 293, 326, 339, 369, 390], "ζ = 3/8*": [41, 47, 64, 77, 98, 106, 109, 145, 192, 194, 237, 240, 262, 265, 283, 284, 287, 327, 345, 367, 389], "ζ = 1/2": [48, 50, 63, 77, 98, 111, 113, 141, 191, 193, 240, 240, 260, 265, 283, 284, 285, 328, 349, 365, 388]}}, "density_of_states": {"bin_width_cm-1": 20, "percent_of_modes": [0, 1, 4, 7, 7, 5, 7, 5, 3, 4, 3, 6, 3, 12, 10, 7, 5, 4, 2, 4]}, "mean_frequency_cm-1": 215, "mean_frequency_by_element_cm-1": {"Cu": 120, "Cr": 215, "Hf": 107, "S": 266}, "debye_temperature_of_the_mean_frequency_K": 413, "widest_gap_cm-1": 0, "zero_point_energy_meV_per_atom": 40.0, "vibrational_free_energy_meV_per_atom": {"50 K": 40, "100 K": 36, "200 K": 21, "298 K": -4, "600 K": -124, "1000 K": -340}, "vibrational_entropy_J_per_K_mol_atoms": {"50 K": 3.0, "100 K": 9.0, "200 K": 20.5, "298 K": 29.0, "600 K": 45.5, "1000 K": 58.0}, "isochoric_heat_capacity_J_per_K_mol_atoms": {"50 K": 5.5, "100 K": 12.6, "200 K": 20.0, "298 K": 22.5, "600 K": 24.3, "1000 K": 24.7}, "isochoric_specific_heat_at_298_K_J_per_g_K": 0.372, "mean_on_site_force_constant_N_per_m": {"Cu": 72, "Cr": 161, "Hf": 173, "S": 145}, "rms_displacement_along_one_axis_at_298_K_Å": {"Cu": 0.121, "Cr": 0.079, "Hf": 0.09, "S": 0.085}, "rms_displacement_along_one_axis_at_0_K_Å": {"Cu": 0.053, "Cr": 0.043, "Hf": 0.035, "S": 0.048}, "rms_displacement_by_axis_at_298_K_Å": {"Cu": {"a": 0.083, "b": 0.139, "c": 0.134}, "Cr": {"a": 0.078, "b": 0.079, "c": 0.081}, "Hf": {"a": 0.102, "b": 0.076, "c": 0.09}, "S": {"a": 0.086, "b": 0.081, "c": 0.086}}}, "structure": {"cell": {"a": 12.552, "b": 3.58, "c": 6.156, "beta": 98.79}, "sites": [["Cu", "2a", 0, 0, 0], ["Cr", "2a", 0.2176, 0, 0.0652], ["Hf", "2a", 0.712, 0, 0.5598], ["S", "2a", 0.0974, 0, 0.7065], ["S", "2a", 0.3253, 0, 0.4252], ["S", "2a", 0.5968, 0, 0.1838], ["S", "2a", 0.8229, 0, 0.9456]], "relaxed_in": "r²SCAN", "starting_structure": "a calculated one from the Alexandria database"}, "ground_state": {"method": "r²SCAN", "program": "dft", "energy_above_hull_meV_per_atom": 53, "magnetic_order": "antiferromagnetic"}, "notes_on_the_results": {"notes": ["The zone's boundary is listed only where a wave doubles the cell. The softest mode there has 62% of its kinetic energy on Hf and 24% on S, and moves the atoms mostly along b. Hf moves furthest.", "The spectrum has no gap wider than 6 cm⁻¹.", "The forces are those of its calculated antiferromagnetic order at 0 K.", "The remaining notes are on the crystal's structure and ground state.", "The crystal lies 53 meV per atom above another structure of this formula, one from the Materials Project in space group Imma.", "Without a U, the gap in r²SCAN of a compound with moments on an open d shell can be several times too narrow."]}, "run_times": {"this_property": ["r²SCAN single point, 113 runs (spin-polarised): from 8 s (14 atoms, 96 k-points) to 76 s (28 atoms, 48 k-points) on 16 vCPUs, summing to 73 min.", "PBEsol+U single point (14 atoms, 48 k-points, spin-polarised): 25 s on 4 vCPUs (Intel Xeon).", "PBEsol+U single point, 2 runs (14 atoms, spin-polarised): 24 s (144 k-points) and 34 s (192 k-points) on 16 vCPUs (Intel Xeon).", "PBEsol+U relaxation (14 atoms, 81 k-points, spin-polarised, 6 steps): 26 s on 16 vCPUs (Intel Xeon).", "PBEsol+U single point with band energies, 3 runs (14 atoms, 144 k-points, spin-polarised): from 30 s (bands at 26 k-points) to 76 s (bands at 157 k-points) on 16 vCPUs (Intel Xeon), summing to 2.4 min.", "PBEsol+U DFPT permittivity and Born charges with their ground state (14 atoms, 80 k-points, 640-point k-mesh for the density and further k-points of its own for the field's response, spin-polarised): 9.3 min on 32 vCPUs (Intel Xeon).", "phonopy, phonon spectrum and thermal properties from given force constants (7 atoms): 3 s on 4 vCPUs (AMD EPYC).", "phonopy, phonon density of states from given force constants (7 atoms): 2 s on 4 vCPUs (AMD EPYC).", "phonopy, phonon dispersion from given force constants (7 atoms): 1 s on 4 vCPUs (AMD EPYC).", "Together these used 25 vCPU-hours."]}}